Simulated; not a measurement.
{"formula": "Mg4TiN4", "space_group": "P-1", "property": "surface energy and band edges", "of": {"face": "(-2 2 1)", "termination": "Mg4TiN4, with Mg4TiN4 at 1.54 Å beneath it as cut"}, "method": {"name": "r²SCAN on a slab, with HSE06 for the band edges that are marked so", "program": "dft", "known_error": "In our tests on ten faces, ionisation energies were on average 0.4 eV off in HSE06 and 0.8 in r²SCAN, and up to 1.1 and 1.7 too low (MgO), and seven faces' affinities 0.3 and 0.4 eV off on average, and up to 0.9 and 1.2; the surface energy is untested."}, "notes": ["The band edges are the crystal's own, and leave out the face's states in the gap.", "The cut breaks 17.3 Mg–N (2.09 to 2.30 Å) and 2.9 Ti–N (1.92 to 1.96 Å) bonds per nm², for the two new faces together.", "The slab is bare and stoichiometric. A learned potential (PET-OMat) chose its cut and starting positions, from which r²SCAN relaxed it, with its middle held. A reconstruction may have been missed.", "The remaining notes are on the crystal's structure and ground state.", "The gap in r²SCAN is typically 20 to 30% too narrow, by our tests."], "values": {"surface_energy_J_per_m2": 2.08, "ionisation_energy_eV": 4.21, "electron_affinity_eV": 1.99, "ionisation_energy_hse06_eV": 4.62, "electron_affinity_hse06_eV": 1.84, "gap_at_face_eV": 1.24, "filled_surface_states_above_valence_top_eV": 0.24, "empty_surface_states_below_conduction_bottom_eV": 0.74, "tensile_surface_stress_averaged_over_directions_N_per_m": -0.5, "outer_atoms_move_out_from_slab_middle_A": {"Mg": {"least": -0.38, "greatest": 0.01}, "N": {"least": -0.47, "greatest": 0.0}, "Ti": -0.04}}, "structure": {"cell": {"a": 5.424, "b": 5.443, "c": 8.218, "alpha": 70.68, "beta": 83.59, "gamma": 68.87}, "sites": [["Mg", "2i", 0.2267, 0.3235, 0.2957], ["Mg", "2i", 0.2366, 0.5549, 0.9259], ["Mg", "2i", 0.242, 0.9793, 0.0867], ["Mg", "2i", 0.2548, 0.7401, 0.5028], ["Ti", "2i", 0.2222, 0.1072, 0.7301], ["N", "2i", 0.0063, 0.9148, 0.696], ["N", "2i", 0.01, 0.309, 0.8792], ["N", "2i", 0.3404, 0.3196, 0.5267], ["N", "2i", 0.4929, 0.8088, 0.8915]], "relaxed_in": "r²SCAN", "starting_structure": "a calculated one from the Materials Project", "slab": {"atoms": 198, "thickness_A": 16.9, "surface_cell": {"a": 8.96, "b": 15.51, "gamma": 90.3}}}, "ground_state": {"method": "r²SCAN", "program": "dft", "energy_above_hull_meV_per_atom": 34, "magnetic_order": "none"}, "notes_on_the_results": {"notes": ["Another cut of this face gives 2.08 J/m²."]}, "run_times": {"this_property": ["The learned potential PET-OMat, first guess at the structure, which DFT may not use (18 atoms): 11 s on 4 vCPUs (AMD EPYC).", "The learned potential PET-OMat, screening and relaxations of candidate slabs, 3 runs (at most 128 atoms): from 1.8 min (1 face) to 7.7 min (18 faces) on 16 vCPUs (Intel Xeon), summing to 11 min.", "r²SCAN relaxation in a fixed cell, 7 runs (cell with vacuum): from 13 s (54 atoms, 6 k-points, 4 steps) to 5.6 min (198 atoms, 6 k-points, 8 steps) on 16 vCPUs, summing to 14 min.", "r²SCAN relaxation in a fixed cell (72 atoms, 6 k-points, cell with vacuum, 5 steps): 4 s on one H100 GPU.", "r²SCAN single point, 13 runs: from 10 s (18 atoms, 96 k-points) to 2.9 min (198 atoms, 8 k-points, cell with vacuum) on 16 vCPUs (AMD EPYC), summing to 11 min.", "r²SCAN single point (18 atoms, 72 k-points): 14 s on 4 vCPUs (AMD EPYC).", "r²SCAN single point, 2 runs (12 k-points, cell with vacuum): 3 s (72 atoms) and 4 s (90 atoms) on one H100 GPU.", "r²SCAN single point with band energies, 4 runs (cell with vacuum): from 87 s (90 atoms, 12 k-points, bands at 22 k-points) to 6.3 min (198 atoms, 8 k-points, bands at 17 k-points) on 16 vCPUs (AMD EPYC), summing to 14 min.", "r²SCAN single point with band energies, 2 runs (18 atoms, bands at 1 k-point): 8 s (32 k-points) and 13 s (60 k-points) on 4 vCPUs (AMD EPYC).", "HSE06 single point with band energies (18 atoms, 60 k-points, bands at 1 k-point): 33 s on 16 vCPUs (AMD EPYC).", "HSE06 single point, 2 runs (cell with vacuum): 18 min (54 atoms, 6 k-points) and 86 min (72 atoms, 4 k-points) on 16 vCPUs (AMD EPYC).", "HSE06 single point, 2 runs (126 atoms, cell with vacuum): 56 min (2 k-points) and 3.4 h (4 k-points) on 32 vCPUs (Intel Xeon).", "Together these used 181 vCPU-hours and 11 s of an H100.", "These runs were for 4 cuts of its faces together."]}}